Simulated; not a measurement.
{"formula": "CrCoB", "space_group": "Fmmm", "property": "magnetocrystalline anisotropy and orbital moments", "method": {"name": "r²SCAN with spin–orbit coupling, in the projected form, by second variation, summed by tetrahedra, without the spins' canting", "program": "dft", "known_error": "On 20 ferromagnetic metals in our tests, given their measured structures and orders, it had the measured easy direction for 16 and the anisotropy constant within a factor of two for 10, but another order can reverse its sign. r²SCAN has no unique form for spins that can tilt. On 60 random magnets with small cells, in the DFT code but with smearing, older PAW data and coarser k-meshes, the spin–orbit part in its multicollinear form, which we trust less, differed from the projected form's by a median of 21%, and had the other sign for 6."}, "notes": ["The anisotropy field is 2K/M, the magnetic hardness is √(K/μ₀M²), and the bound on the energy product is for a coercivity as large as that field.", "The anisotropy is for 0 K, and includes the dipolar energy. We haven't tested the orbital moments against measurements.", "The remaining notes are on the crystal's structure and ground state.", "r²SCAN puts the magnetic metals Cr, Fe and Co too low in energy beside many of their compounds, so one that has been made can seem unstable, most of all where that element is among its competing phases.", "r²SCAN can give a metal moments that are too large, or that the real one lacks, and can choose the wrong order."], "caution": "The crystal's structure or ground state is in some doubt; see the notes after the results.", "structure": {"cell": {"a": 4.183, "b": 7.054, "c": 7.45}, "sites": [["Cr", "8h", 0, 0.1645, 0], ["Co", "8i", 0, 0, 0.3319], ["B", "8f", 0.25, 0.25, 0.25]], "relaxed_in": "r²SCAN", "starting_structure": "a calculated one from the Materials Project"}, "values": {"anisotropy_constant_MJ_per_m3": 0.28, "anisotropy_energy_meV_per_magnetic_atom": 0.024, "easy_axis": "b", "hard_axis": "c", "direction_is_clear_of_the_k_point_error": true, "anisotropy_field_T": 1.7, "magnetic_hardness_parameter": 1.38, "bound_on_the_energy_product_kJ_per_m3": 37, "spin_magnetisation_T": 0.43, "orbital_moments_μB": {"spins along b": {"Co": 0.049}, "spins along a": {"Co": 0.036}}}, "ground_state": {"method": "r²SCAN", "program": "dft", "energy_above_hull_meV_per_atom": 106, "magnetic_order": "ferrimagnetic"}, "notes_on_the_results": {"notes": ["In the calculated order, spins are opposed in all of the Cr–Cr pairs at 2.32 Å and in all at 2.41 Å. The real crystal's pattern can be another.", "Spin–orbit coupling is added to the collinear state by second variation. In r²SCAN the spin moments within atomic spheres are Cr ±1.83, Co 1.12 μB. The magnetic atoms are taken to be those of Cr and Co.", "The easiest direction is b. Spins along a cost 0.0243 meV per magnetic atom more, and along c, the hardest, 0.0468. The barrier between the first two is K = 0.283 MJ/m³, to within about 0.045 from the k-points and how they are summed.", "In meV per magnetic atom, the energy along a less that along b is made of +0.0301 from spin–orbit coupling in second variation with smearing, −0.0001 from removing the smearing and −0.0058 from the dipolar fields between the atoms (without a sample's shape). Half the change in each element's spin–orbit energy is Cr −0.0185, Co +0.0491, B −0.0002. That splits what two elements cause together equally between them, and would add up to the first part if second order were exact.", "Orbital moments are means over a site's atoms, projected on orthogonalised (Löwdin) atomic orbitals, in second variation, and positive where parallel to the atom's spin.", "The dipolar part is summed over the spin density of the run without spin–orbit coupling. It leaves out each atom's field on itself, taking an atom to be all the points that lie nearest to it.", "In its projected form, r²SCAN sees the spin density only along the direction that is being tested, so a tilt of the spins away from that direction has no exchange field. Symmetry lets the spins cant when they lie along some of these directions. The projected form leaves out the energy of that canting, which can exceed the whole anisotropy, and reverse its sign.", "The finest k-mesh has 19,683 points. The directions' energies are summed on it by tetrahedra, which have no smearing but converge more slowly with the k-mesh. The density, the spin and orbital moments and the elements' shares have a Gaussian smearing of 0.1 eV. The PAW data and the cutoff, of 561 eV, are the defaults of the DFT code.", "The remaining notes are on the crystal's structure and ground state.", "Another structure of this formula, one built by analogy with a form of WCoB, in space group Pnma, lies 46 meV per atom below the crystal."]}, "run_times": {"this_property": ["r²SCAN single point (6 atoms, 9×9×9 k-mesh, spin-polarised): 24 s on 4 vCPUs (Intel Xeon).", "NumPy and SciPy, dipolar sum over the spin density: 3 s on 4 vCPUs (Intel Xeon).", "r²SCAN single point with force-theorem magnetic anisotropy, continued from the converged state, 2 runs (6 atoms, 9×9×9 k-mesh, spin-polarised): 3.4 min (18×18×18 k-mesh for the non-self-consistent bands) and 8.1 min (27×27×27 k-mesh for the non-self-consistent bands) on 4 vCPUs (Intel Xeon).", "Together these used 48 vCPU-minutes."]}}